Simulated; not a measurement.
{"formula": "Y4W2Zn3C3", "space_group": "C2/c", "property": "electric field gradients and quadrupole couplings", "method": {"name": "r²SCAN", "program": "dft", "known_error": "In our tests on 74 crystals, 83 quadrupole couplings of various elements lay typically 10% from the measured ones, and within 25% four times in five, though small ones can be far off."}, "notes": ["The gradients are for atoms at rest. Vzz is the tensor's principal value of largest size. A coupling is the size of eQVzz/h, for the isotope's tabulated quadrupole moment Q (Stone, IAEA, INDC(NDS)-0833, 2021). A site's number counts its element's sites in the structure's order.", "Spin–orbit coupling is left out, which can move the gradients at and beside W. In our tests it moved some heavy elements' by next to nothing, and Bi's in Bi₂Se₃ by over half.", "We haven't compared a gradient at W with measurement, so the known error doesn't cover it."], "values": {"sites": {"Y1": {"Vzz_1e21_V_per_m2": -3.0, "asymmetry": 0.63}, "Y2": {"Vzz_1e21_V_per_m2": 2.67, "asymmetry": 0.68}, "W": {"Vzz_1e21_V_per_m2": 16.6, "asymmetry": 0.1}, "Zn1": {"Vzz_1e21_V_per_m2": 9.89, "asymmetry": 0.66, "Vzz_axis": "along a", "isotope": "67Zn", "quadrupole_coupling_size_MHz": 29.2, "highest_NQR_line_MHz": 8.16}, "Zn2": {"Vzz_1e21_V_per_m2": 8.35, "asymmetry": 0.47, "Vzz_axis": "at 61° to its shortest bond (to Zn)", "isotope": "67Zn", "quadrupole_coupling_size_MHz": 24.6, "highest_NQR_line_MHz": 7.1}, "C1": {"Vzz_1e21_V_per_m2": -1.92, "asymmetry": 0.09}, "C2": {"Vzz_1e21_V_per_m2": 1.49, "asymmetry": 0.24}}}, "structure": {"cell": {"a": 10.21, "b": 5.945, "c": 14.229, "beta": 105.64}, "sites": [["Y", "8f", 0.1229, 0.0662, 0.1069], ["Y", "8f", 0.202, 0.0936, 0.393], ["W", "8f", 0.0674, 0.4077, 0.9331], ["Zn", "4e", 0, 0.8199, 0.25], ["Zn", "8f", 0.1181, 0.4641, 0.2453], ["C", "4c", 0.25, 0.25, 0], ["C", "8f", 0.0724, 0.2803, 0.4996]], "relaxed_in": "r²SCAN", "starting_structure": "a calculated one from the Open Quantum Materials Database"}, "ground_state": {"method": "r²SCAN", "program": "dft", "energy_above_hull_meV_per_atom": 51, "magnetic_order": "none"}, "notes_on_the_results": {"notes": ["At Y1, Y2, W, C1 and C2, a coarser mesh of k-points may change the gradient by up to a quarter, or by 0.04 × 10²¹ V/m² where it is small."]}, "run_times": {"this_property": ["r²SCAN single point with electric field gradients, 2 runs (24 atoms): 44 s (243 k-points) and 83 s (484 k-points) on 16 vCPUs (Intel Xeon)."]}}